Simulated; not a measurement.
{"formula": "Ba3ZnSb2O9", "space_group": "P6_3/mmc", "property": "the electronic and static permittivities, Born charges and optical vibrations at Γ", "method": {"name": "the dielectric response, starting from the crystal as relaxed in r²SCAN+D4", "program": "our DFT code", "run_in": "r²SCAN+D4", "as_run": ["Our DFT code calculated the response to a field by perturbation theory in r²SCAN, and the vibrations at Γ from displacements in r²SCAN+D4, for the relaxed crystal."], "by_quantity": ["birefringence: r²SCAN, of the electrons alone, at long wavelengths; in size", "electronic permittivity: r²SCAN", "refractive index: r²SCAN, of the electrons alone, at long wavelengths"], "in_general": "Perturbation theory gives the electronic permittivity and, except in most magnets, the Born charges. Where it can't take the ground state's functional, another stands in. Harmonic vibrations give the ions' part. Against measurements, r²SCAN's electronic permittivity was typically 5% off (HSE06's 2%), at worst 31% high or 66% low, and the top frequency 3%. Across 120 crystals, r²SCAN's static permittivity was typically 4% off below 20, and 21% above. Our DFT code gives the electrons' response and force constants. A repeat uses VASP. Our own scripts take slopes where runs give only forces or Berry phases, impose symmetry and sum rules, find the modes, and apply Gonze and Lee's formulas."}, "notes": ["Our DFT code calculated the response to a field by perturbation theory in r²SCAN, and the vibrations at Γ from displacements in r²SCAN+D4, for the relaxed crystal."], "values": {"electronic_permittivity": "3.96 (in r²SCAN)", "static_permittivity": 19.2, "refractive_index": "1.99 (in r²SCAN)", "birefringence": "0.031 (in r²SCAN)", "lowest_optical_vibration_at_Γ_in_cm⁻¹": 40, "highest_vibration_at_Γ_without_the_longitudinal_shift_in_cm⁻¹": 761, "highest_vibration_at_Γ_with_the_longitudinal_shift_in_cm⁻¹": 761}, "structure": {"cell": {"a": 5.848, "c": 14.456}, "sites": [["Ba", "2b", 0, 0, 0.25], ["Ba", "4f", "1/3", "2/3", 0.0881], ["Zn", "2a", 0, 0, 0], ["Sb", "4f", "1/3", "2/3", 0.6516], ["O", "6h", 0.518, 0.036, 0.25], ["O", "12k", 0.169, 0.338, 0.584]], "relaxed_in": "r²SCAN+D4", "starting_structure": "a measured one from the Crystallography Open Database"}, "notes_on_the_results": {"notes": ["Electronic permittivity ε∞, with the ions held: 3.92 in the plane of a and b and 4.04 along c, with a mean of 3.96. Well below the gap and above the vibrations, the mean gives a refractive index of 1.990, and the birefringence is 0.031, with the higher index for a field along c.", "Born charges in e, as means over directions: Ba1 +2.73, Ba2 +2.81, Zn +2.81, Sb +4.16 (principal values +3.83, +3.83 and +4.80), O1 −2.13 (principal values −2.55, −2.06 and −1.77), O2 −2.18 (principal values −2.82, −1.86 and −1.86).", "Static permittivity, with the ions free and the cell held: 17.8 in the plane of a and b and 22.1 along c, with a mean of 19.2. Of the 15.3 that the ions add to the mean, 4.19 comes from the vibration at 123 cm⁻¹ (kinetic energy 53% Ba, 19% Sb and 19% O), 3.39 from that at 98 cm⁻¹ (52% Ba, 26% Sb and 20% O) and 2.33 from that at 177 cm⁻¹ (74% Zn and 20% O). The polar vibrations' mean frequency, weighted by what each adds and taken over inverse squares, is 134 cm⁻¹.", "Optical vibrations at Γ, without the longitudinal shift, run from 40 to 761 cm⁻¹, and number 87. The lowest one's kinetic energy is 60% O, 23% Sb and 18% Ba, and the highest one's 94% O. With the field that a long polar wave brings, the polar vibrations reach 734 cm⁻¹ at most, so the highest frequency is still the 761 of one that isn't polar."]}, "run_times": {"this_calculation": ["Our DFT code, r²SCAN+D4 finite-difference Γ-point phonons with their ground state (30 atoms, 32 k-points): 71 s on 16 vCPUs (AMD EPYC).", "Our DFT code, r²SCAN DFPT permittivity and Born charges with their ground state (30 atoms, 32 k-points, 32-point k-mesh for the density and further k-points of its own for the field's response): 51 s on 16 vCPUs (AMD EPYC).", "Together these used 33 vCPU-minutes."]}}